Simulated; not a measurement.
{"formula": "TlHgPuCl6", "space_group": "P-31c", "property": "orbital make-up of the electronic states", "method": {"name": "r²SCAN+U (U = 1 eV on Pu), with Löwdin's projections of the states", "program": "dft", "known_error": "We haven't tested it with a U on an f shell, and without a U another choice of orbitals often changes a share by 10 to 60% of itself, and typically moves a centre by 0.1 eV, or by 0.3 for an early metal's d and 0.7 for a metal's p."}, "notes": ["The DFT code projects the states on free atoms' orbitals, made orthogonal by Löwdin's method, and our own script averages over energy, so counts and shares are approximate.", "A shell's centre is the mean energy of the middle 80% of its filled states, over all its element's atoms, and its marks are the means around their 10% and 90% points. Its count includes its share of the bonds, so a formally empty shell has one too.", "Energies are from the valence-band top, and states are counted down to −12 eV, or −17 for Tl 6s, Tl 6p, Hg 5d, Pu 6d and Cl 3p. A shell may have gaps between its marks, so its centre is a mean and needn't be a level. Weight in a distant band can pull a mark far out, and the centre too.", "The U lowers the filled states of the shell that it acts on and raises the empty ones, so these figures depend on its size.", "In reality the 5f states of Pu are much changed by spin–orbit coupling and by correlation, which are left out, so their figures are only a rough guide.", "The shares of the highest filled and the lowest empty state are means over any states that are degenerate with them. Those within 0.3 eV can differ, since a flatter band nearby can outweigh that state.", "The rest of the states lies in shells that aren't named, such as most elements' outer s, or in no orbital, as between the atoms. Most metals' empty p shells aren't projected on, so their neighbours' counts and shares take in part of that weight.", "The d shell of Pu is wide enough to take in part of the neighbours' states, so its weight in the filled states can be too high.", "These states are calculated without spin–orbit coupling, which would split Hg 5d and Tl 6p.", "The remaining notes are on the crystal's structure and ground state.", "With spin–orbit coupling a gap in r²SCAN+U is usually too narrow, so it needn't be nearer the real one than the gap without.", "r²SCAN+U can choose the wrong magnetic order, or give one to a crystal that really has none."], "caution": "The crystal's structure or ground state is in some doubt; see the notes after the results.", "values": {"filled_shells": {"Tl 6s": {"electrons_per_atom": 2.0, "centre_eV": -3.61, "lower_mark_eV": -5.0, "upper_mark_eV": -1.2}, "Tl 6p": {"electrons_per_atom": 0.6, "centre_eV": null, "lower_mark_eV": null, "upper_mark_eV": -2.0}, "Hg 5d": {"electrons_per_atom": 10.0, "centre_eV": -6.18, "lower_mark_eV": -6.4, "upper_mark_eV": -4.5}, "Pu 6d": {"electrons_per_atom": 1.7, "centre_eV": null, "lower_mark_eV": null, "upper_mark_eV": -2.3}, "Pu 5f": {"electrons_per_atom": 5.2, "centre_eV": -0.55, "lower_mark_eV": -2.2, "upper_mark_eV": 0.0}, "Cl 3p": {"electrons_per_atom": 5.4, "centre_eV": -2.62, "lower_mark_eV": -4.2, "upper_mark_eV": -1.6}}, "shares_within_0.3_eV_of_the_valence_band_top_percent": {"Pu 5f": 91, "Cl 3p": 8, "the rest": 1}, "shares_within_0.3_eV_of_the_conduction_band_bottom_percent": {"Pu 5f": 74, "Cl 3p": 9, "Pu 6d": 2, "Tl 6p": 1, "the rest": 14}, "shares_of_the_highest_filled_state_percent": {"Pu 5f": 98, "Cl 3p": 2, "the rest": 1}, "shares_of_the_lowest_empty_state_percent": {"Pu 5f": 72, "Cl 3p": 6, "Pu 6d": 3, "Tl 6p": 1, "the rest": 17}, "other_spins_edge_below_the_valence_band_top_eV": 0.88, "other_spins_edge_above_the_conduction_band_bottom_eV": 0.11, "top_and_bottom_have_opposite_spins": false}, "structure": {"cell": {"a": 7.063, "c": 13.705}, "sites": [["Tl", "2b", 0, 0, 0], ["Hg", "2c", "1/3", "2/3", 0.25], ["Pu", "2d", "2/3", "1/3", 0.25], ["Cl", "12i", -0.0055, 0.3653, 0.6378]], "relaxed_in": "r²SCAN+U (U = 1 eV on Pu)", "starting_structure": "a calculated one from the Alexandria database"}, "ground_state": {"method": "r²SCAN+U", "program": "dft", "energy_above_hull_meV_per_atom": 54, "magnetic_order": "ferromagnetic", "kind_of_order_is_decided_in_this_method": false}, "notes_on_the_results": {"notes": ["Part of Tl 6p lies far down, among the s bands, which pull its lower mark down to −14.9 eV, and can pull its centre too, which comes out at −5.30 eV, so neither is given as a value.", "Part of Pu 6d lies far down, among the s bands, which pull its lower mark down to −15.0 eV, and can pull its centre too, which comes out at −5.94 eV, so neither is given as a value.", "The remaining notes are on the crystal's structure and ground state.", "The ground state's moments on plutonium are the spins alone, without the orbital moments that spin–orbit coupling brings. The real moments on plutonium, and their order, may be quite different, or they may vanish.", "The magnetic order is undecided, since the lowest states are too close to rank with confidence. The spins lie 7.1 Å or more apart and hardly couple, so they would be paramagnetic at all but the lowest temperatures.", "An order of the f orbitals strains the crystal by up to 0.3% and shifts atoms by up to 0.03 Å, which is averaged out in the structure that is given.", "The electrons with a U may settle in several states, and this is the lowest that a search found in this cell."]}, "run_times": {"this_property": ["r²SCAN+U single point with density of states (18 atoms, 48 k-points, 324-point k-mesh for the density of states, spin-polarised): 3.9 min on 16 vCPUs (Intel Xeon)."]}}